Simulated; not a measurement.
{"material": "amorphous SiO₂/largely crystalline HfO₂ with an oxide layer of 75% Sr and 25% Ga", "family": "dipole layers between amorphous silica and largely crystalline hafnia", "design": {"dopant": "Sr", "codopant": "Ga", "share": 25}, "added_cations_1e14_per_cm2": {"Ga": 1.81, "Sr": 5.44}, "method": "Learned potentials made this structure. NEP89 quenched the two films, and PET-MAD relaxed them, and then, with every mass set to 25 u, melted the middle of the stack at 5000 K, held it at 3200 K for 4.5 ps, cooled it to 1400 K in 9 ps and then to 100 K, and relaxed it. r²SCAN at 500 eV (PAW, Γ point, dipole correction) then relaxed it for up to 12 steps, towards 0.12 eV/Å. Atoms tagged 0 stayed where the potentials put them, and those tagged 2 moved as one body. The undoped stacks' and crystalline oxides' values were calculated beforehand in the DFT code, with the same PAW files. A threshold shift is the vacuum step of a blank, which is the same stack with a layer of HfO₂, less this stack's.", "check_against_measurements": "This method missed its check: for six elements, differences between mean shifts were 0.32 V off, where 0.25 was allowed and predicting no change gives 0.44. That supports a large change's direction, and not its size. The other quantities are unchecked. No measured shift was compared for Ga. Measured with Sr alone, in other stacks: the most negative of five caps of unknown dose (Kirsch et al., Applied Physics Letters, 2008), whose shifts were 0.25 to 0.6 V in size (Sivasubramani et al., VLSI Symposium 2007).", "limits": "There is no silicon channel, gate metal or fixed charge, and the layer was put at the interface by hand. The potentials have no explicit long-range electrostatics. PET-MAD's energies favour large dipoles more than r²SCAN's do, so it probably exaggerates differences between layers. The slab's free faces can set its gap. The melt's height is fixed by an assumed volume for each oxide, which the added thickness mostly repeats.", "note": "This is one small glass. Its step scatters from glass to glass by 0.6 to 1.2 V, depending on the layer, so only the mean of many is a prediction. A state's shares are as the DFT code divides it among the atoms, and another division would give other shares.", "zero_of_the_shifts": "The blank only adds HfO₂ to HfO₂, which should shift nothing, yet its vacuum step lies 0.26 ± 0.05 V from that of the stack with no layer, for an unknown cause. So the zero of these shifts is unsure by about that much, and those from the blank were mostly more negative than the measured ones.", "threshold_shift_of_all_cells_V": {"mean": -0.777, "standard_error": 0.074, "cells": 128, "mean_from_the_stack_with_no_layer": -0.512}, "r2SCAN": {"vacuum_step_hafnia_less_silica_eV": 1.536, "slab_gap_eV": 2.012, "highest_filled_state_shares": {"O": 0.95, "Si": 0.0, "Hf": 0.04, "Sr": 0.0, "Ga": 0.0}, "lowest_empty_state_shares": {"O": 0.58, "Si": 0.41, "Hf": 0.0, "Sr": 0.0, "Ga": 0.0}, "threshold_shift_V": -2.919, "largest_force_left_eV_per_angstrom": 0.105, "dopants": {"Ga": {"effective_coordination_number": 4.34, "oxygen_bond_angstrom": 1.892, "share_of_its_oxygens_on_Si": 0.11, "share_of_its_oxygens_on_Hf": 0.89}, "Sr": {"effective_coordination_number": 4.67, "oxygen_bond_angstrom": 2.467, "share_of_its_oxygens_on_Si": 0.29, "share_of_its_oxygens_on_Hf": 0.71}}, "Si_O_Si_bridges": 46, "oxygens_on_one_Si": 4, "O_O_bonds": 0}, "structure_from_the_learned_potentials": {"cell_angstrom": [10.5, 10.5, 29.0], "elements": "O O O O O O O O Si O Si O O O Si O Si O O Si O Si O O Si Si Si O O O Si O O O Si O Si O O O Si O O O O O O O O Si Si Si Si O Si O O O O Si O O Si O Si O Si O O O Si Si Hf O O Hf Hf O O O O Hf O O O O O Hf O Hf O O O O Hf O O Hf O Hf O Hf O O O O O O Hf O O O O Hf Hf Hf O Hf O O Hf O O O Hf O Hf O O O Hf Hf O O Hf O Hf O O O Hf O Hf O Sr O O O Sr O O Sr O O O O Ga Ga Sr Sr Sr", "tags": "00101010110110110010100000011110010101010110100010100010111100111010101121212222121221211112112121121212221122221211212211212212212211211112121111111111111111111", "positions_angstrom": [[5.346, 7.885, 5.552], [6.791, 5.822, 5.953], [7.687, 8.3, 12.372], [0.037, 2.566, 6.768], [6.042, 6.379, 11.442], [3.437, 4.273, 8.187], [8.145, 5.005, 12.161], [1.665, 0.792, 5.8], [3.579, 8.692, 11.365], [6.33, 1.034, 10.37], [1.586, 2.216, 6.562], [7.05, 4.94, 9.636], [0.287, 8.883, 10.808], [2.336, 8.826, 7.298], [7.274, 0.069, 9.516], [1.773, 3.181, 10.117], [7.77, 0.373, 6.401], [4.191, 5.452, 5.928], [5.982, 3.573, 11.502], [1.474, 7.513, 7.775], [4.592, 1.596, 12.317], [8.383, 5.905, 6.222], [7.542, 0.557, 7.996], [5.347, 9.317, 7.748], [9.937, 8.491, 6.012], [5.214, 8.133, 8.863], [2.143, 9.734, 5.937], [10.412, 3.371, 12.0], [5.006, 8.602, 12.197], [3.967, 8.304, 9.834], [9.944, 10.184, 11.187], [5.153, 6.782, 7.948], [8.458, 3.424, 8.087], [1.959, 1.927, 12.482], [2.932, 2.97, 9.002], [3.032, 10.193, 11.534], [5.375, 6.476, 6.35], [9.292, 8.212, 14.617], [8.534, 5.994, 7.847], [2.419, 7.667, 11.775], [9.028, 3.075, 6.589], [7.35, 10.005, 14.36], [9.603, 4.801, 10.123], [8.937, 9.77, 6.102], [0.202, 6.353, 11.612], [9.098, 7.178, 5.475], [3.725, 9.862, 5.496], [1.899, 6.135, 6.995], [8.614, 10.186, 10.242], [8.52, 4.809, 8.958], [6.377, 7.952, 11.563], [2.922, 4.879, 6.756], [5.168, 9.394, 6.12], [10.449, 7.977, 7.466], [8.466, 9.149, 13.621], [0.84, 8.941, 5.233], [6.493, 8.654, 9.916], [0.234, 1.034, 10.779], [9.514, 10.148, 12.749], [0.951, 2.403, 11.268], [6.382, 10.398, 5.687], [2.355, 1.893, 7.948], [1.054, 7.455, 10.867], [4.239, 2.413, 9.79], [5.293, 2.196, 10.985], [8.192, 1.866, 5.892], [3.178, 0.848, 12.687], [2.261, 3.598, 5.964], [1.534, 7.15, 9.348], [8.988, 4.465, 5.738], [9.821, 4.973, 11.933], [6.839, 4.94, 11.222], [3.858, 2.477, 23.342], [4.808, 7.41, 16.293], [2.569, 4.23, 23.712], [5.427, 7.787, 18.346], [1.192, 4.229, 22.242], [0.07, 9.479, 21.946], [7.85, 5.972, 21.751], [7.844, 9.474, 21.751], [10.388, 4.574, 16.192], [3.854, 9.477, 23.343], [2.062, 5.505, 17.842], [5.323, 5.978, 21.944], [5.008, 7.727, 23.763], [6.857, 2.466, 18.127], [2.596, 9.477, 21.759], [3.521, 5.825, 16.368], [7.027, 6.063, 17.982], [0.297, 4.274, 18.203], [10.15, 5.105, 13.644], [7.814, 7.726, 23.704], [9.216, 0.764, 19.741], [1.418, 0.731, 20.035], [1.191, 7.73, 22.244], [6.774, 4.275, 20.072], [2.563, 0.727, 23.714], [2.838, 2.467, 19.641], [4.252, 9.492, 18.06], [3.86, 5.977, 23.34], [9.48, 9.448, 18.015], [6.443, 4.228, 22.237], [1.455, 4.252, 20.072], [10.255, 7.73, 23.767], [5.01, 4.228, 23.764], [2.566, 7.73, 23.715], [9.194, 7.855, 20.071], [3.919, 0.701, 19.876], [9.103, 9.477, 23.335], [2.6, 5.981, 21.758], [0.072, 2.479, 21.946], [5.319, 9.479, 21.947], [4.298, 2.46, 18.151], [9.105, 2.478, 23.336], [5.411, 0.699, 18.406], [0.229, 0.782, 18.261], [5.006, 0.728, 23.766], [5.512, 4.144, 18.399], [7.813, 0.73, 23.7], [10.253, 0.728, 23.764], [2.832, 9.456, 19.596], [1.592, 2.49, 18.017], [7.816, 4.23, 23.713], [6.674, 7.733, 20.055], [6.436, 0.729, 22.234], [7.847, 2.486, 21.752], [8.079, 9.528, 19.634], [0.075, 5.98, 21.951], [10.257, 4.226, 23.766], [9.559, 2.517, 18.005], [1.19, 0.729, 22.242], [9.104, 5.976, 23.338], [5.545, 0.81, 16.371], [4.028, 4.165, 19.915], [6.439, 7.729, 22.234], [4.975, 4.408, 16.376], [2.905, 5.902, 19.687], [1.987, 6.938, 15.329], [9.889, 6.361, 18.136], [2.598, 2.475, 21.76], [8.205, 6.097, 19.626], [5.32, 2.479, 21.946], [8.195, 2.568, 19.612], [9.282, 4.35, 19.648], [5.073, 9.44, 15.07], [1.456, 7.642, 20.051], [6.691, 0.693, 20.088], [3.96, 7.749, 19.834], [8.007, 0.635, 16.418], [0.069, 0.783, 16.155], [2.442, 4.3, 15.083], [0.956, 9.125, 15.59], [1.465, 9.38, 18.063], [3.136, 0.327, 14.186], [6.796, 9.482, 18.034], [4.454, 5.951, 18.309], [0.09, 8.003, 18.789], [0.991, 5.48, 14.876], [0.444, 2.666, 14.709], [3.872, 2.402, 15.776], [8.54, 6.229, 16.018]]}, "structure_after_r2SCAN": {"cell_angstrom": [10.5, 10.5, 29.0], "elements": "O O O O O O O O Si O Si O O O Si O Si O O Si O Si O O Si Si Si O O O Si O O O Si O Si O O O Si O O O O O O O O Si Si Si Si O Si O O O O Si O O Si O Si O Si O O O Si Si Hf O O Hf Hf O O O O Hf O O O O O Hf O Hf O O O O Hf O O Hf O Hf O Hf O O O O O O Hf O O O O Hf Hf Hf O Hf O O Hf O O O Hf O Hf O O O Hf Hf O O Hf O Hf O O O Hf O Hf O Sr O O O Sr O O Sr O O O O Ga Ga Sr Sr Sr", "tags": "00101010110110110010100000011110010101010110100010100010111100111010101121212222121221211112112121121212221122221211212211212212212211211112121111111111111111111", "positions_angstrom": [[5.346, 7.885, 5.552], [6.791, 5.822, 5.953], [7.687, 8.345, 12.295], [0.037, 2.566, 6.768], [6.012, 6.416, 11.378], [3.437, 4.273, 8.187], [8.116, 5.04, 12.084], [1.665, 0.792, 5.8], [3.548, 8.725, 11.325], [6.317, 1.042, 10.357], [1.586, 2.216, 6.562], [7.041, 4.936, 9.602], [0.43, 9.1, 10.55], [2.336, 8.826, 7.298], [7.245, 0.054, 9.51], [1.746, 3.294, 10.039], [7.77, 0.373, 6.401], [4.191, 5.452, 5.928], [5.946, 3.596, 11.468], [1.474, 7.513, 7.775], [4.571, 1.618, 12.312], [8.383, 5.905, 6.222], [7.542, 0.557, 7.996], [5.347, 9.317, 7.748], [9.937, 8.491, 6.012], [5.214, 8.133, 8.863], [2.143, 9.734, 5.937], [10.437, 3.53, 11.974], [4.975, 8.635, 12.149], [3.956, 8.293, 9.804], [9.984, 10.3, 11.032], [5.153, 6.782, 7.948], [8.458, 3.424, 8.087], [1.95, 2.0, 12.326], [2.932, 2.97, 9.002], [3.043, 10.249, 11.399], [5.375, 6.476, 6.35], [9.287, 8.391, 14.49], [8.534, 5.994, 7.847], [2.351, 7.738, 11.731], [9.028, 3.075, 6.589], [7.376, 10.254, 14.063], [9.627, 4.805, 10.074], [8.937, 9.77, 6.102], [-0.054, 6.623, 11.382], [9.098, 7.178, 5.475], [3.725, 9.862, 5.496], [1.899, 6.135, 6.995], [8.611, 10.178, 10.168], [8.52, 4.809, 8.958], [6.356, 7.984, 11.552], [2.922, 4.879, 6.756], [5.168, 9.394, 6.12], [10.449, 7.977, 7.466], [8.485, 9.299, 13.47], [0.84, 8.941, 5.233], [6.478, 8.695, 9.888], [0.137, 1.222, 10.628], [9.612, 10.184, 12.587], [0.902, 2.536, 11.194], [6.382, 10.398, 5.687], [2.355, 1.893, 7.948], [1.011, 7.6, 10.778], [4.215, 2.392, 9.79], [5.284, 2.198, 10.979], [8.192, 1.866, 5.892], [3.112, 0.888, 12.576], [2.261, 3.598, 5.964], [1.573, 7.144, 9.321], [8.988, 4.465, 5.738], [9.795, 5.129, 11.848], [6.798, 4.966, 11.185], [3.787, 2.896, 22.963], [4.851, 7.745, 15.933], [2.498, 4.65, 23.333], [5.389, 8.186, 18.001], [1.121, 4.648, 21.863], [-0.001, 9.899, 21.567], [7.779, 6.392, 21.372], [7.773, 9.893, 21.372], [10.378, 4.996, 15.918], [3.783, 9.896, 22.964], [2.012, 5.92, 17.478], [5.252, 6.397, 21.565], [4.937, 8.146, 23.384], [6.796, 2.892, 17.749], [2.525, 9.897, 21.38], [3.527, 6.211, 16.025], [6.956, 6.436, 17.664], [0.243, 4.678, 17.924], [10.172, 5.402, 13.446], [7.743, 8.145, 23.325], [9.149, 1.176, 19.372], [1.371, 1.151, 19.657], [1.12, 8.149, 21.865], [6.714, 4.68, 19.703], [2.492, 1.147, 23.335], [2.786, 2.88, 19.256], [4.201, 9.901, 17.638], [3.789, 6.396, 22.961], [9.423, 9.836, 17.699], [6.372, 4.648, 21.858], [1.408, 4.669, 19.696], [10.184, 8.149, 23.388], [4.939, 4.647, 23.386], [2.495, 8.15, 23.336], [9.137, 8.266, 19.749], [3.873, 1.12, 19.478], [9.032, 9.896, 22.956], [2.529, 6.4, 21.38], [0.001, 2.899, 21.567], [5.248, 9.899, 21.568], [4.225, 2.877, 17.728], [9.034, 2.898, 22.957], [5.357, 1.127, 18.025], [0.166, 1.181, 17.941], [4.935, 1.148, 23.388], [5.47, 4.557, 18.057], [7.742, 1.149, 23.321], [10.182, 1.148, 23.385], [2.789, 9.874, 19.22], [1.512, 2.9, 17.639], [7.745, 4.65, 23.334], [6.626, 8.156, 19.673], [6.365, 1.148, 21.856], [7.776, 2.906, 21.373], [8.011, 9.926, 19.278], [0.004, 6.4, 21.572], [10.186, 4.646, 23.387], [9.492, 2.934, 17.624], [1.118, 1.148, 21.863], [9.033, 6.396, 22.959], [5.571, 1.256, 15.978], [3.973, 4.568, 19.538], [6.368, 8.148, 21.855], [5.017, 4.833, 15.991], [2.85, 6.325, 19.321], [2.03, 7.318, 14.963], [9.81, 6.742, 17.829], [2.527, 2.894, 21.381], [8.16, 6.501, 19.297], [5.249, 2.899, 21.567], [8.123, 2.975, 19.248], [9.221, 4.738, 19.334], [5.086, 9.792, 14.893], [1.403, 8.05, 19.663], [6.627, 1.111, 19.69], [3.914, 8.174, 19.458], [7.995, 0.988, 16.093], [-0.001, 1.091, 15.835], [2.448, 4.67, 14.77], [0.985, 9.486, 15.3], [1.409, 9.801, 17.714], [2.994, 0.359, 14.053], [6.74, 9.881, 17.643], [4.396, 6.359, 17.948], [0.01, 8.405, 18.451], [1.003, 5.857, 14.656], [0.455, 3.035, 14.671], [3.994, 2.848, 15.328], [8.437, 6.459, 15.742]]}, "run_times": ["melt and quench of 2 cells with the learned potential PET-MAD, 64 runs (161 atoms): 2,079 to 7,228 s each on 4 vCPUs (AMD EPYC, Intel Xeon).", "r²SCAN relaxation, 128 runs (161 atoms): 100 to 903 s each on 16 vCPUs (AMD EPYC, Intel Xeon).", "HSE06 single point, 4 runs (161 atoms): 386 to 603 s each on 16 vCPUs (AMD EPYC)."]}